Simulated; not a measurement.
{"step": "Ge–H + H′₂ → Ge–H′ + HH′", "site": "a dangling bond on Ge, backed by two Ge and one O", "place": "0.3 Å into the Ge from interface 2, the lower (001) face of Ge under Al₂O₃", "stack": "Al₂O₃ on Ge(001)", "series": ["a molecule that takes the H off one passivated site (at H114, a dangling bond on Ge, backed by two Ge and one O) in a stack of Al₂O₃ on Ge(001), by the molecule", "the step X–H + H′₂ → X–H′ + HH′ (X is the site's own atom), at the dangling bonds in a stack of Al₂O₃ on Ge(001)"], "model": "The clean cell has 242 atoms and is 11.4 × 11.4 Å in the plane. It repeats 17 Å of Ge and 13 Å of amorphous Al₂O₃, with no vacuum. The cell is a periodic stack of 17 Å of Ge(001), at its own r²SCAN lattice in the plane, and 13 Å of amorphous Al₂O₃, of about 3.1 g/cm³. The channel's two faces have 25 Ge–O and 4 Ge–H bonds, and 2 Ge–Ge between their own atoms. The film has just enough oxygen to close every shell. The learned potentials NEP89 and PET-MAD melted the film and cooled it over about 140 ps, with restraints that kept the faces' chosen bonds, the layers and a small dipole, and kept it from crystallising. It was chosen from several such quenches for a clean gap and a weak field in the channel, in r²SCAN. r²SCAN made and undid 12 defects in it, to let it settle, and relaxed its atoms and its period. A real interface has many local structures, and this is only one model. ", "method": "Plane-wave PAW DFT in our DFT code, with waves that fade out about a cutoff of 510 eV and end at 561, the one k-point (¼, ¼, ¼) and 0.01 eV of Gaussian smearing. A model of springs sketched routes for this step, with its possible partners and the sides from which they meet. PET-MAD and another learned potential followed those, and proposed 1 route. The meta-GGA r²SCAN took a single point at each one's top, and relaxed the ends of each, with all atoms free in a fixed lattice. It ran a climbing-image nudged elastic band of five inner images on 1 of them. The screened hybrid HSE06 then relaxed that route's ends and band again. The values in the double range-separated hybrid HISS are single points on HSE06's structures. The values in r²SCAN+rVV10 and the GGA RPBE are single points on r²SCAN's structures. The periodic images of each stage's fitted dipole are removed by this study's own model of layered dielectrics. Every functional's start, top and end were solved with a search for lower electronic states. This is one step at one site of one model, and another mechanism can be lower. The energies have no vibrations, tunnelling or temperature.", "known_errors": "Against 10 measured activation energies of H₂'s reaction with dangling bonds and of the H's loss, with zero-point terms, HSE06 was 0.35 eV off on average (16% of their size). That missed our marks, but beat predicting no change between like cases. The others' mean misses were: HISS 0.36 eV (17%), r²SCAN 0.39 eV (18%). At the Si and Ge of a channel, its barriers counted from H₂ in the gas were on average 0.33 eV too low (21%), and its energies to free an H atom 0.48 eV too high (18%). Some of the measured barriers count from H₂ dissolved in the oxide, which could move that first error by 0.1 eV (6%) either way. Those are all in Si, SiGe, SiC or SiO₂, and no other material's, passivant's or step's energy was checked. In 162 cases drawn at random, a wider search from another seed found a top over 0.1 eV lower in r²SCAN for 11, by up to 1.05 eV (65% of its barrier). In 124 cases, VASP's r²SCAN barrier on the same structures differed by 0.01 eV on average (0.9%).", "notes": ["In HSE06 the path passes a well of at least 0.67 eV, so it is more than one step, and only one of its tops was climbed.", "In r²SCAN the path passes a well of at least 0.85 eV, so it is more than one step, and only one of its tops was climbed."], "conventions": "The reaction energy is the end's less the start's. Each is this route's own local minimum, with the reactants or the products side by side, and their lowest form can lie well under it. Atoms keep their numbers in the clean stack, but for added ones and the site's own H, which follow those, and z runs across the layers. Each near atom is given in one periodic image, so a bond may cross the cell's edge. An IAO charge is an atom's charge in our DFT code's intrinsic atomic orbitals.", "bonds_in_HSE06": {"broken": ["Ge4–H243", "H244–H245"], "formed": ["Ge4–H244", "H243–H245"]}, "barrier_eV": {"HSE06": 1.79, "HISS": 2.06, "r²SCAN": 1.68, "r²SCAN+rVV10": 1.67, "RPBE": 1.55}, "reverse_barrier_eV": {"HSE06": 1.79, "HISS": 2.06, "r²SCAN": 1.68, "r²SCAN+rVV10": 1.67, "RPBE": 1.55}, "reaction_energy_eV": {"HSE06": 0.0, "HISS": 0.0, "r²SCAN": 0.0, "r²SCAN+rVV10": 0.0, "RPBE": 0.0}, "eV over the neutral passivated site alone and H₂ in the gas": {"start": {"HSE06": 0.36, "HISS": 0.27, "r²SCAN": 0.29, "r²SCAN+rVV10": 0.18, "RPBE": 0.71}, "top": {"HSE06": 2.15, "HISS": 2.33, "r²SCAN": 1.97, "r²SCAN+rVV10": 1.85, "RPBE": 2.26}, "end": {"HSE06": 0.36, "HISS": 0.27, "r²SCAN": 0.29, "r²SCAN+rVV10": 0.18, "RPBE": 0.71}}, "agreement_of_the_functionals": {"spread_of_the_barrier": "0.51 eV, or 28% of HSE06's barrier", "all_give_the_reaction_energy_one_sign": true}, "paths": {"HSE06": {"distance_along_it_angstrom": [0.0, 1.72, 3.42, 4.77, 6.07, 7.72, 9.69], "uncorrected_energy_eV": [0.0, 1.3, 0.7, 0.63, 0.67, 1.82, 0.0], "lengths_angstrom": {"Ge4–H243": [1.5, 1.54, 2.2, 2.72, 2.88, 2.49, 2.73], "Ge4–H244": [2.73, 2.54, 2.85, 2.56, 2.22, 1.68, 1.5], "H243–H245": [2.34, 1.68, 1.67, 2.24, 1.93, 0.96, 0.75], "H244–H245": [0.75, 0.78, 1.87, 2.51, 1.73, 1.61, 2.34]}}, "r²SCAN": {"distance_along_it_angstrom": [0.0, 1.84, 3.87, 4.7, 5.93, 7.49, 9.5], "uncorrected_energy_eV": [0.0, 1.52, 0.67, 0.69, 0.75, 1.71, 0.0], "lengths_angstrom": {"Ge4–H243": [1.5, 1.59, 2.29, 2.68, 2.84, 2.49, 2.72], "Ge4–H244": [2.72, 2.52, 2.95, 2.61, 2.17, 1.68, 1.5], "H243–H245": [2.34, 1.64, 1.86, 2.11, 1.91, 0.95, 0.74], "H244–H245": [0.74, 0.83, 2.1, 2.43, 1.71, 1.62, 2.35]}}}, "hydrogen's_vibrations_in_r²SCAN": {"moving_atoms_with_all_others_held": ["H243", "H244", "H245"], "harmonic_modes_per_cm": {"start": [306, 346, 464, 529, 573, 632, 795, 2245, 4349], "top": ["1098i", 509, 520, 862, 1068, 1309, 1416, 1806, 1959], "end": [303, 333, 464, 528, 566, 627, 796, 2244, 4355]}, "zero_point_energy_to_add_eV": {"barrier": {"H": -0.049, "D": -0.035}, "reverse_barrier": {"H": -0.048, "D": -0.034}, "reaction_energy": {"H": -0.001, "D": -0.001}}}, "rates": {"about": "Estimates as (kT/h) exp(−barrier/kT), with any zero-point term above, and with no entropy or tunnelling. They are for atoms that already lie as at that end, so the supply of a reactant isn't in them. A barrier under 0.15 eV has none, nor has a path with no top between its ends, or an end that is held or that lies over a dip. The isotope ratio is from the harmonic partition functions of the modes above. An error of 0.1 eV is a factor of 18 at 125 °C, and of 6 at 400 °C.", "forward at 125 °C": {"log10_per_second": {"HSE06": -9.1, "HISS": -12.5, "r²SCAN": -7.7, "r²SCAN+rVV10": -7.6, "RPBE": -6.1}, "spread_in_decades": 6.4, "rate_over_that_with_D_for_every_moving_H": 2.7}, "forward at 400 °C": {"log10_per_second": {"HSE06": 0.1, "HISS": -1.9, "r²SCAN": 0.9, "r²SCAN+rVV10": 1.0, "RPBE": 1.9}, "spread_in_decades": 3.8, "rate_over_that_with_D_for_every_moving_H": 2.3}, "reverse at 125 °C": {"log10_per_second": {"HSE06": -9.1, "HISS": -12.5, "r²SCAN": -7.7, "r²SCAN+rVV10": -7.6, "RPBE": -6.1}, "spread_in_decades": 6.4, "rate_over_that_with_D_for_every_moving_H": 2.7}, "reverse at 400 °C": {"log10_per_second": {"HSE06": 0.1, "HISS": -1.9, "r²SCAN": 0.9, "r²SCAN+rVV10": 1.0, "RPBE": 1.9}, "spread_in_decades": 3.8, "rate_over_that_with_D_for_every_moving_H": 2.3}}, "electrons_in_HSE06": {"gap of Ge, eV": 0.67, "start": {"iao_charges": {"H243": -0.01, "H244": 0.04, "H245": -0.01, "Ge4": 0.63}}, "top": {"iao_charges": {"H243": -0.08, "H244": 0.08, "H245": 0.23, "Ge4": 0.48}, "localised orbitals over the valence edge of Ge": [{"eV": -0.45, "spin": "both", "filling": 1.0, "largest_shares": {"Ge4": 0.15, "H244": 0.1, "H243": 0.08, "Ge10": 0.06}}]}, "end": {"iao_charges": {"H243": 0.04, "H244": -0.01, "H245": -0.01, "Ge4": 0.63}}}, "ends_in_HSE06": {"start": [{"atom": "H243", "bonds_angstrom": {"Ge4": 1.502}}, {"atom": "H244", "bonds_angstrom": {"H245": 0.746}}, {"atom": "H245", "bonds_angstrom": {"H244": 0.746}}, {"atom": "Ge4", "bonds_angstrom": {"H243": 1.502, "O110": 1.796, "Ge15": 2.466, "Ge10": 2.476}, "bond_angles_degrees": [99.3, 101.6, 111.0, 111.6, 114.1, 119.6]}], "end": [{"atom": "H243", "bonds_angstrom": {"H245": 0.745}}, {"atom": "H244", "bonds_angstrom": {"Ge4": 1.502}}, {"atom": "H245", "bonds_angstrom": {"H243": 0.745}}, {"atom": "Ge4", "bonds_angstrom": {"H244": 1.502, "O110": 1.797, "Ge15": 2.465, "Ge10": 2.476}, "bond_angles_degrees": [99.3, 101.6, 111.0, 111.6, 114.1, 119.6]}]}, "near_atoms_in_HSE06_angstrom": {"start": {"H245": [0.51, 0.52, 1.03], "H243": [1.31, -1.66, 1.37], "O204": [-0.63, -0.06, -1.18], "H244": [1.09, 0.99, 1.0], "Al184": [0.84, 0.82, -1.58], "O111": [-1.82, 0.73, 1.43], "O121": [0.54, -2.39, -0.67], "Al191": [-2.24, 0.79, -0.89], "O190": [2.24, -0.27, -1.46], "Al159": [-2.22, -0.95, 1.37], "O166": [1.34, 2.34, -0.86], "O173": [-1.03, -2.05, 1.81], "Al195": [2.08, -2.03, -1.36], "Ge4": [1.71, -1.07, 2.7], "Ge1": [-1.29, 1.75, 2.74], "Al218": [-0.46, -3.37, 0.8], "O108": [-0.4, 3.14, 1.77], "O110": [3.05, 0.0, 2.15], "Ge10": [0.01, 0.08, 4.09], "O215": [3.57, -2.04, -0.31], "O181": [0.89, -4.22, 1.43], "Ge5": [4.13, 1.2, 2.89], "Ge15": [2.54, -2.79, 4.25]}, "top, those over 0.1 Å from the start": {"H245": [0.0, 0.0, 0.0], "H243": [0.59, 0.15, 0.73], "H244": [0.9, -0.7, 1.14], "Al184": [0.94, 0.87, -1.66], "Ge4": [1.72, -1.15, 2.53]}, "end, those over 0.1 Å from the start": {"H243": [1.1, 0.98, 1.0], "H244": [1.31, -1.66, 1.38]}}, "run_times": ["r²SCAN relaxation in our DFT code (242 atoms): 102 s on 16 vCPUs (AMD EPYC).", "r²SCAN single point with a search for lower states in our DFT code, 4 runs (242 to 244 atoms): 150 to 1,067 s each on 16 vCPUs (AMD EPYC, Intel Xeon).", "sketches of the reaction's routes from a model of springs: 3 s on 2 vCPUs (Intel Xeon).", "searches for saddles and their ends with a learned potential, and not DFT (244 atoms): 29 s on one shared H100.", "search of the reaction's routes with the learned potential PET-MAD (244 atoms): 777 s on 16 vCPUs (Intel Xeon).", "r²SCAN single point in our DFT code (244 atoms): 122 s on 16 vCPUs (AMD EPYC).", "r²SCAN relaxation of a reaction's end in our DFT code, 2 runs (244 atoms): 194 to 234 s each on 16 vCPUs (AMD EPYC, Intel Xeon).", "r²SCAN elastic band in our DFT code (244 atoms): 1,589 s on 32 vCPUs (AMD EPYC 9755).", "HSE06 relaxation in our DFT code (242 atoms): 231 s on 32 vCPUs (AMD EPYC).", "HSE06 single point with a search for lower states in our DFT code, 4 runs (242 to 244 atoms): 46 to 54 s each on one H100.", "HSE06 relaxation of a reaction's end in our DFT code, 2 runs (244 atoms): 201 to 283 s each on 32 vCPUs (AMD EPYC).", "HSE06 elastic band in our DFT code (244 atoms): 6,179 s on 32 vCPUs (Intel Xeon).", "HISS single point with a search for lower states in our DFT code, 3 runs (244 atoms): 61 to 89 s each on one H100.", "HISS single point with a search for lower states in our DFT code (242 atoms): 83 s on one H200.", "RPBE single point with a search for lower states in our DFT code, 4 runs (242 to 244 atoms): 157 to 232 s each on 16 vCPUs (Intel Xeon).", "r²SCAN+rVV10 single point with a search for lower states in our DFT code, 4 runs (242 to 244 atoms): 237 to 452 s each on 16 vCPUs (AMD EPYC, Intel Xeon).", "r²SCAN displacements of hydrogen in our DFT code, 3 runs (244 atoms): 783 to 2,583 s each on 16 vCPUs (AMD EPYC, Intel Xeon)."]}